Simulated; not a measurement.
{"title": "The residual resistivity of LuSi (CrB type) with a long-range order of 0.75", "composition, at.%": {"Lu": 50.0, "Si": 50.0}, "the perfect crystal": "LuSi (CrB type), Cmcm (63)", "series": ["The residual resistivity of LuSi (CrB type) as it loses its order", "The residual resistivity of silicides with a long-range order of about 0.75"], "method": "The Kubo–Greenwood formula, summed by our own script on the levels and velocities of plane-wave PAW DFT in VASP 6.6.1, in r²SCAN, PBEsol and LDA, all on structures that PBEsol relaxed at 400 eV on 2×2×2 k-points. Each method has one self-consistent run on each cell, on 8 other inequivalent k-points, at 400 eV, with a Gaussian smearing of 0.1 eV and the PBE PAW datasets Si and Lu_3. The runs have no spin, and no moments were tried. A periodic cell conducts perfectly by itself, so each one's conductivity, as a mean over directions, was summed with an added scattering rate η of 0.1 to 0.5 eV (a Lorentzian's half width), and fitted to 1/(ρ + aη) + cη. The result is the cells' mean ρ, and the extrapolation is our own. The atoms are at rest, so it leaves out phonons, as well as grain boundaries, surfaces, spin–orbit coupling and localisation beyond the cell.", "structures found by": "Three supercells of different shapes each had 96 Lu and 96 Si sites. In each, 12 random atoms of each element swapped places. The long-range order is 1 less the shares of each element's sites that hold the other, so that 0 is random. Each cell was shaken and relaxed on the learned potential PET-MAD, and PBEsol then relaxed its atoms and its cell. The disorder is frozen in, and wasn't annealed. We didn't calculate whether the crystal would hold so much, or would hold it in this form, so a real film may instead have other defects, clusters or a second phase.", "our tests": "We compared about 680 of our results with about 3 defects for each 100 sites, in PBEsol, with the dilute limit by another method and program, which they needn't match exactly. In hosts with ample carriers, about 530 defects with no spin gave a median of 0.99 times that limit, with four fifths between 0.78 and 1.22 times, and all between 0.3 and 2.5. Another 70 weak scatterers, whose limit is under 5 µΩ·cm, gave 0.8 to 2.3 times, and 34 that were run with spin 0.2 to 1.9. In semimetals and other hosts with few carriers, 46 gave 0.1 to 3.3 times. That leaves out the cases that we call unresolved and ten whose guests lay in another place, and no larger amount was compared. The functionals share these errors, so their spread is no bound on them.", "lab check": "This method narrowly passed its lab check on crystals. r²SCAN (or PBEsol, for three with moments) was off by a factor of 1.32 on average, where our limit for passing is 1.35, against the measured residual resistivities of 21 crystals with 2 to 26% of vacancies or solutes. It gave 0.6 to 1.3 times the measured value, but 3.5 times for one nitride whose perfect crystal is unstable. It put in the right order all ten pairs that differ only in amount, and whose measured values differ by over 20%. None had interstitials or exchanged atoms, and none was of NiAl, TiN, Ru, Mo, Rh or Ir.", "doubts": ["Some of these results are doubtful; see the notes after them."], "results": {"r²SCAN": {"the residual resistivity, in µΩ·cm": 202, "the same from each cell alone, µΩ·cm": [219, 187, 201], "the same from η of 0.2 to 0.6 eV, µΩ·cm": 203, "the same for the perfect crystal, which should give zero, µΩ·cm": 1.0, "states at the Fermi level, per eV and atom": 0.49, "the perfect crystal's states there": 0.41, "energy over the perfect crystal, eV per atom": 0.298}, "PBEsol": {"the residual resistivity, in µΩ·cm": 190, "the same from each cell alone, µΩ·cm": [203, 179, 187], "the same from η of 0.2 to 0.6 eV, µΩ·cm": 191, "the same for the perfect crystal, which should give zero, µΩ·cm": 1.5, "states at the Fermi level, per eV and atom": 0.55, "the perfect crystal's states there": 0.45, "energy over the perfect crystal, eV per atom": 0.283}, "LDA": {"the residual resistivity, in µΩ·cm": 191, "the same from each cell alone, µΩ·cm": [204, 180, 189], "the same from η of 0.2 to 0.6 eV, µΩ·cm": 192, "the same for the perfect crystal, which should give zero, µΩ·cm": 1.6, "states at the Fermi level, per eV and atom": 0.56, "the perfect crystal's states there": 0.45, "energy over the perfect crystal, eV per atom": 0.285}}, "the methods' range, as % of their mean": 6, "each element's rough share of the states at the Fermi level within the atoms' spheres, in r²SCAN, %": {"Lu": 86, "Si": 14}, "the relaxed cells, in PBEsol": {"density, g/cm³": 8.29, "the perfect crystal's density, g/cm³": 8.6, "swelling over the perfect crystal with as many sites, % by volume (unsure by 0.5 points or more)": 3.7, "the largest principal strain of any cell against the perfect crystal, at equal volumes, % (unsure by up to 2 points)": 3.0, "rms move of the atoms from their sites, Å": 0.66, "shortest and typical distance from an atom of the first element to the nearest of the second, Å": {"Lu–Lu": [2.74, 3.3], "Lu–Si": [2.54, 2.8], "Si–Si": [2.3, 2.43]}}, "the first cell": {"vectors, Å": [[-14.387, 5.152, 0.023], [-4.111, -10.357, -11.426], [-4.138, -10.327, 11.409]], "atoms, Å": [["Si", -14.46, -9.62, -6.71], ["Si", -12.4, -6.02, -8.51], ["Si", -16.41, -14.8, 0.98], ["Si", -14.43, -11.24, -1.02], ["Si", -14.47, -9.69, -2.9], ["Si", -14.46, -11.3, 2.92], ["Si", -14.34, -11.25, 6.8], ["Si", -14.45, -9.7, 4.73], ["Si", -12.39, -4.48, -6.62], ["Si", -12.3, -6.02, -1.08], ["Si", -12.42, -4.22, -2.81], ["Si", -12.25, -5.97, 2.92], ["Si", -12.26, -4.41, 0.94], ["Si", -12.28, -4.28, 4.67], ["Si", -16.39, -16.34, -1.02], ["Si", -12.27, -4.42, 8.42], ["Si", -14.5, -9.24, 8.36], ["Si", -10.25, -0.78, 2.79], ["Si", -10.16, 0.76, 0.89], ["Si", -14.49, -11.28, -4.85], ["Si", -8.27, -6.08, -8.6], ["Si", -12.4, -14.71, 0.97], ["Si", -10.25, -11.26, -4.8], ["Si", -10.26, -9.58, -6.64], ["Si", -10.37, -11.24, -1.03], ["Si", -10.29, -9.69, -2.93], ["Si", -10.43, -13.67, 2.18], ["Si", -10.3, -11.07, 2.86], ["Si", -10.38, -9.62, 0.89], ["Si", -6.66, -4.18, -5.02], ["Si", -10.09, -11.05, 6.3], ["Si", -10.09, -9.34, 4.63], ["Si", -6.41, -0.74, -1.08], ["Si", -10.32, -9.52, 8.41], ["Si", -8.43, -6.14, -4.77], ["Si", -8.35, -4.56, -6.72], ["Si", -8.12, -4.71, -2.73], ["Si", -7.98, -5.9, 2.66], ["Si", -8.16, -4.1, 0.86], ["Si", -8.2, -6.0, 6.67], ["Si", -8.19, -4.35, 4.73], ["Si", -12.39, -16.32, -0.93], ["Si", -12.34, -14.76, -2.86], ["Si", -10.25, -11.04, -8.54], ["Si", -19.57, -13.0, -0.04], ["Si", -8.35, -16.22, -0.88], ["Si", -8.3, -14.76, -2.82], ["Si", -8.29, -16.35, 2.83], ["Si", -8.39, -14.71, 1.05], ["Si", -4.02, -6.03, -4.87], ["Si", -8.39, -14.78, 4.69], ["Si", -6.19, -11.25, -4.86], ["Si", -6.2, -9.59, -6.78], ["Si", -6.36, -11.25, -0.79], ["Si", -6.2, -9.63, -2.79], ["Si", -6.21, -11.14, 2.59], ["Si", -6.21, -11.08, 6.58], ["Si", -6.28, -9.6, 4.66], ["Si", -2.67, -1.71, -2.02], ["Si", -6.15, -9.62, 9.16], ["Si", -4.09, -8.63, -1.96], ["Si", -4.85, -1.41, -2.97], ["Si", -4.43, -6.38, -0.86], ["Si", -3.95, -4.57, -2.9], ["Si", -4.47, -8.55, 3.49], ["Si", -4.23, -6.01, 6.73], ["Si", -4.25, -4.48, 4.54], ["Si", -6.31, -11.12, -8.8], ["Si", -6.26, -9.54, -10.77], ["Si", -17.64, -14.12, -1.03], ["Si", -18.45, -11.04, -0.97], ["Si", -18.64, -9.47, -2.88], ["Si", -18.51, -11.22, 2.87], ["Si", -18.41, -9.63, 0.97], ["Si", -14.49, -0.73, -4.7], ["Si", -18.64, -9.62, 4.77], ["Si", -18.59, -7.33, -4.66], ["Si", -16.51, -6.11, -4.77], ["Si", -16.5, -4.55, -6.72], ["Si", -16.29, -6.13, -0.82], ["Si", -16.45, -4.51, -2.8], ["Si", -16.45, -6.1, 2.79], ["Si", -16.61, -4.54, 0.98], ["Si", -16.51, -1.86, 6.42], ["Si", -16.49, -5.86, 6.54], ["Si", -16.57, -4.38, 4.49], ["Si", -16.56, -6.03, 10.45], ["Si", -16.43, -4.32, 8.56], ["Si", -14.34, -1.04, -0.94], ["Si", -14.38, -0.89, 2.68], ["Si", -14.45, 0.75, 0.77], ["Si", -18.53, -11.16, -4.79], ["Si", -18.58, -9.65, -6.88], ["Si", -20.64, -12.11, 1.9], ["Si", -16.41, -6.16, -8.64], ["Si", -20.59, -14.98, 0.96], ["Lu", -16.54, -11.96, 0.88], ["Lu", -14.42, -14.09, -0.95], ["Lu", -14.51, -6.79, -2.76], ["Lu", -14.49, -14.11, 2.86], ["Lu", -14.24, -6.48, 0.99], ["Lu", -14.52, -9.4, 0.99], ["Lu", -10.24, -3.77, -4.67], ["Lu", -14.52, -6.75, 4.53], ["Lu", -12.42, -9.21, -4.81], ["Lu", -16.53, -11.89, 4.84], ["Lu", -12.08, -6.27, -4.48], ["Lu", -12.32, -8.93, -1.17], ["Lu", -12.45, -1.43, -2.93], ["Lu", -12.27, -8.89, 3.02], ["Lu", -12.22, -1.5, 0.87], ["Lu", -12.3, -9.28, 6.51], ["Lu", -12.38, -1.46, 4.61], ["Lu", -12.34, -6.3, 6.48], ["Lu", -8.18, 1.57, -1.16], ["Lu", -16.5, -11.91, -2.88], ["Lu", -10.26, -3.96, -1.0], ["Lu", -14.51, -6.41, 8.66], ["Lu", -9.78, -0.98, -1.42], ["Lu", -10.19, -3.67, 2.75], ["Lu", -14.33, -6.65, -10.56], ["Lu", -10.25, -3.77, 6.6], ["Lu", -14.45, -6.74, -6.68], ["Lu", -16.49, -9.04, -4.83], ["Lu", -8.26, -8.92, -8.63], ["Lu", -12.37, -11.83, 0.96], ["Lu", -10.26, -14.1, -4.77], ["Lu", -10.25, -6.75, -6.82], ["Lu", -10.38, -14.09, -0.93], ["Lu", -9.9, -6.87, -2.46], ["Lu", -10.31, -6.68, 0.95], ["Lu", -10.01, -6.59, 4.52], ["Lu", -5.99, -3.61, -1.09], ["Lu", -10.2, -6.65, 8.61], ["Lu", -8.19, -8.99, -4.79], ["Lu", -12.24, -12.06, 4.68], ["Lu", -8.34, -9.18, -1.0], ["Lu", -7.63, -2.0, -3.45], ["Lu", -7.28, -6.42, -0.21], ["Lu", -8.13, -8.82, 2.61], ["Lu", -8.07, -1.31, 1.08], ["Lu", -8.13, -8.94, 6.71], ["Lu", -12.34, -11.83, -6.68], ["Lu", -8.56, -8.83, 10.46], ["Lu", -12.4, -11.91, -2.94], ["Lu", -6.29, -3.46, 2.87], ["Lu", -14.48, -16.96, 0.96], ["Lu", -12.34, -8.89, -8.44], ["Lu", -8.2, -11.91, -2.88], ["Lu", -4.16, -8.92, -8.7], ["Lu", -8.4, -11.89, 0.95], ["Lu", -4.16, -9.03, -4.84], ["Lu", -8.13, -11.85, 4.49], ["Lu", -6.3, -14.28, -4.93], ["Lu", -6.22, -6.61, -6.66], ["Lu", -6.24, -14.12, -0.84], ["Lu", -6.08, -6.71, -3.16], ["Lu", -6.18, -14.18, 2.75], ["Lu", -4.83, -5.92, 1.88], ["Lu", -5.18, -9.04, 0.62], ["Lu", -6.35, -13.96, 6.44], ["Lu", -6.23, -6.66, 4.8], ["Lu", -6.23, -6.74, 8.66], ["Lu", -8.01, -19.03, -0.77], ["Lu", -4.26, -1.36, 0.83], ["Lu", -16.8, -1.57, 3.91], ["Lu", -2.76, -4.09, -0.37], ["Lu", -4.21, -8.89, 6.53], ["Lu", -8.22, -11.87, -6.73], ["Lu", -2.14, -3.74, 2.72], ["Lu", -10.38, -16.94, 0.99], ["Lu", -18.55, -6.48, -2.27], ["Lu", -18.57, -14.1, 2.79], ["Lu", -18.45, -6.84, 0.97], ["Lu", -14.47, -3.8, -4.76], ["Lu", -18.6, -6.62, 4.62], ["Lu", -16.42, -1.61, -6.67], ["Lu", -16.54, -8.93, -1.13], ["Lu", -16.51, -1.66, -2.87], ["Lu", -16.6, -8.94, 3.06], ["Lu", -16.41, -1.77, 0.74], ["Lu", -16.57, -8.81, 6.57], ["Lu", -12.21, 1.42, -0.94], ["Lu", -20.59, -11.79, -2.46], ["Lu", -14.37, -3.85, -0.88], ["Lu", -18.51, -6.33, 8.45], ["Lu", -14.96, 1.09, -2.46], ["Lu", -14.34, -3.79, 2.78], ["Lu", -14.62, 3.63, 0.7], ["Lu", -14.46, -3.73, 6.51], ["Lu", -18.63, -6.71, -7.15], ["Lu", -12.35, 1.37, 2.72]]}, "notes_on_the_results": {"doubts": ["In the relaxation up to 19% of a cell's atoms on sites moved by over 0.6 Å, so the lattice has partly rebuilt itself, and the name says only how it began.", "A cell changed its shape by 3%, which a film's surroundings might not allow.", "A relaxation stopped early, with forces of up to 0.62 eV/Å and pressures of up to 0.2 GPa."]}, "run_times": ["relaxations with the learned potential PET-MAD, and not DFT, 4 runs (192 atoms): 33 to 209 s each on 4 vCPUs (AMD EPYC).", "PBEsol relaxation, in VASP, 8 runs (192 atoms): 2,329 to 9,333 s each on 32 vCPUs (AMD EPYC, Intel Xeon).", "r²SCAN single point with optical matrix elements, in VASP, 6 runs (192 atoms): 2,746 to 3,736 s each on 32 vCPUs (AMD EPYC).", "PBEsol single point with optical matrix elements, in VASP, 6 runs (192 atoms): 2,036 to 3,934 s each on 32 vCPUs (AMD EPYC, Intel Xeon).", "LDA single point with optical matrix elements, in VASP, 6 runs (192 atoms): 2,195 to 5,367 s each on 32 vCPUs (AMD EPYC, Intel Xeon)."]}